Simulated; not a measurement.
{"formula": "CuMnPtO6", "space_group": "C2/c", "property": "orbital make-up of the electronic states", "method": {"name": "r²SCAN+U (U = 3 eV on Cu and 1.7 eV on Mn), with Löwdin's projections of the states", "program": "our DFT code", "known_error": "In our tests on eleven compounds of Cr to Ni, VASP's U, which acts on other orbitals than our DFT code's, gave the d states 1 to 9 points more of the valence edge, in one made the lowest empty state another band's, and moved the d states' centre up by up to 0.4 eV and the anion's p down by up to 0.6 in the five where those were compared, while another choice of orbitals often changes a share by 10 to 60% of itself."}, "notes": ["Our DFT code projects the states on free atoms' orbitals, made orthogonal by Löwdin's method, and our own script averages over energy, so counts and shares are approximate.", "A shell's centre is the mean energy of the middle 80% of its filled states, over all its element's atoms, and its marks are the means around their 10% and 90% points. Its count includes its share of the bonds, so a formally empty shell has one too.", "What a shell has below the lowest energy that is counted, as in the 2s bands of N, O and F, is left out, so its count can be short.", "Energies are from the Fermi level, and states are counted down to −12 eV. A shell may have gaps between its marks, so its centre is a mean and needn't be a level. Weight in a distant band can pull a mark far out, and the centre too.", "The U lowers the filled states of the shell that it acts on and raises the empty ones, so these figures depend on its size.", "Densities of states are of both spins, and are converged to about 5%, except beside narrow peaks and in dips. Those at the Fermi level are averaged over about 0.1 eV, so beside a steep edge they take in its tail.", "The rest of the states lies in shells that aren't named, such as most elements' outer s, or in no orbital, as between the atoms. Most metals' empty p shells aren't projected on, so their neighbours' counts and shares take in part of that weight.", "These states are calculated without spin–orbit coupling, which would split Pt 5d.", "The remaining notes are on the crystal's structure and ground state.", "The magnetic orders were compared without spin–orbit coupling, which is strong on Pt, and can change which is lowest.", "r²SCAN+U can choose the wrong magnetic order, or give one to a crystal that really has none.", "With a U, an order of the d orbitals can distort a crystal far more than it really does."], "caution": "The crystal's structure or ground state is in some doubt; see the notes after the results.", "structure": {"cell": {"a": 4.927, "b": 8.73, "c": 8.549, "beta": 92.43}, "sites": [["Cu", "4a", 0, 0, 0], ["Mn", "4e", 0, 0.3428, 0.25], ["Pt", "4e", 0, 0.6745, 0.25], ["O", "8f", 0.159, 0.4986, 0.8716], ["O", "8f", 0.1754, 0.1877, 0.3709], ["O", "8f", 0.19, 0.1657, 0.8723]], "relaxed_in": "r²SCAN+U (U = 3 eV on Cu and 1.7 eV on Mn)", "starting_structure": "a calculated one from the Alexandria database"}, "values": {"filled_shells": {"Cu 3d": {"electrons_per_atom": 9.1, "centre_eV": -3.95, "lower_mark_eV": -6.1, "upper_mark_eV": -1.8}, "Mn 3d": {"electrons_per_atom": 4.8, "centre_eV": -4.4, "lower_mark_eV": -6.8, "upper_mark_eV": -1.7}, "Pt 5d": {"electrons_per_atom": 7.3, "centre_eV": -4.78, "lower_mark_eV": -7.2, "upper_mark_eV": -0.7}, "O 2p": {"electrons_per_atom": 4.8, "centre_eV": -3.55, "lower_mark_eV": -6.8, "upper_mark_eV": -0.8}}, "states_at_the_fermi_level_per_eV_per_atom": 0.25, "mean_states_per_eV_per_atom_in_ranges_from_the_fermi_level": {"−1.5 to 0 eV": 0.63, "−0.3 to 0 eV": 0.53, "0 to 0.3 eV": 0.27, "0 to 1.5 eV": 0.2}, "shares_at_the_fermi_level_percent": {"O 2p": 68, "Pt 5d": 15, "Cu 3d": 8, "Mn 3d": 5, "the rest": 3}, "states_at_the_fermi_level_per_eV_per_atom_of_its_element": {"Cu 3d": 0.19, "Mn 3d": 0.11, "Pt 5d": 0.35, "O 2p": 0.26}}, "ground_state": {"method": "r²SCAN+U", "program": "our DFT code", "energy_above_hull_meV_per_atom": 126, "magnetic_order": "ferrimagnetic", "kind_of_order_is_decided_in_this_method": false}, "notes_on_the_results": {"notes": ["Within 1.5 eV of the Fermi level the density of states, per eV and atom and averaged over about 0.1 eV, is highest (0.75) at −0.65 eV. Within 1.5 eV of the Fermi level it is lowest (0.017) at +0.90 eV.", "The remaining notes are on the crystal's structure and ground state.", "The crystal's relaxation began in space group P-31c with 18 atoms in the primitive cell, and didn't keep that symmetry.", "The electrons with a U may settle in several states, and this is the lowest that a search found in this cell.", "The crystal comes out as a metal with its U, which suits insulators: a U favours moments, and an order of charges or orbitals that would open a gap can be missed."]}, "run_times": {"this_property": ["Our DFT code, r²SCAN+U single point with density of states (18 atoms, 256 k-points, 1,800-point k-mesh for the density of states, spin-polarised): 2.4 min on 16 vCPUs (AMD EPYC)."]}}